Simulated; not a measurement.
{"formula": "RhPtGe2", "space_group": "Pmn2_1", "property": "electric field gradients and quadrupole couplings", "method": {"name": "r²SCAN", "program": "dft", "known_error": "These runs use's own PAW data, which differ from the ground state's."}, "notes": ["The gradients are for atoms at rest. Vzz is the tensor's principal value of largest size. A coupling is the size of eQVzz/h, for the isotope's tabulated quadrupole moment Q (Stone, IAEA, INDC(NDS)-0833, 2021). A site's number counts its element's sites in the structure's order.", "Spin–orbit coupling is left out, which can move the gradients at and beside Pt. In our tests it moved some heavy elements' by next to nothing, and Bi's in Bi₂Se₃ by over half.", "We haven't compared a gradient at Pt with measurement, so the known error doesn't cover it."], "caution": "Some of these results are doubtful; see the notes after them.", "values": {"sites": {"Rh": {"Vzz_1e21_V_per_m2": 3.28, "asymmetry": 0.63}, "Pt": {"Vzz_1e21_V_per_m2": 13.9, "asymmetry": 0.34, "Vzz_axis": "along a"}, "Ge1": {"Vzz_1e21_V_per_m2": -6.3, "asymmetry": 0.54, "isotope": "73Ge", "quadrupole_coupling_size_MHz": 29.9, "highest_NQR_line_MHz": 4.86}, "Ge2": {"Vzz_1e21_V_per_m2": -8.46, "asymmetry": 1.0, "isotope": "73Ge", "quadrupole_coupling_size_MHz": 40.1, "highest_NQR_line_MHz": 6.11}}}, "structure": {"cell": {"a": 3.629, "b": 5.554, "c": 6.24}, "sites": [["Rh", "2a", 0, 0.2505, 0], ["Pt", "2a", 0, 0.7481, 0.1002], ["Ge", "2a", 0, 0.0597, 0.3799], ["Ge", "2a", 0, 0.5639, 0.7167]], "relaxed_in": "r²SCAN", "starting_structure": "a calculated one from the Open Quantum Materials Database"}, "ground_state": {"method": "r²SCAN", "program": "dft", "energy_above_hull_meV_per_atom": 0, "magnetic_order": "none"}, "notes_on_the_results": {"notes": ["By Löwdin's projections in the DFT code, Pt's d orbitals hold 8.92 electrons, and dxy + dx²−y² − (dxz + dyz)/2 − dz² is −0.06, with z along the axis of Vzz. These counts move charge from anions to cations, so they compare only between sites with like neighbours, and to about 0.03 electron. A positive imbalance makes Vzz more positive, but uneven p orbitals, which aren't counted, often outweigh it.", "The gradient at Pt is what is left of large parts that cancel.", "At Rh, Ge1 and Ge2, a coarser mesh of k-points may change the gradient by up to a quarter, or by 0.04 × 10²¹ V/m² where it is small.", "Where the asymmetry is near 1, Vzz's sign and axis say little."]}, "run_times": {"this_property": ["r²SCAN single point with electric field gradients (8 atoms, 3,168 k-points): 2.0 min on 4 vCPUs (Intel Xeon).", "r²SCAN single point with electric field gradients on a coarser k-mesh as a check (8 atoms, 1,456 k-points): 4.4 min on 4 vCPUs (Intel Xeon).", "r²SCAN single point (8 atoms, 672 k-points): 43 s on 4 vCPUs (AMD EPYC).", "Together these used 29 vCPU-minutes."]}}